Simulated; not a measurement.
{"formula": "Bi3Te4O10Cl5", "space_group": "C2/m", "property": "large polarons", "method": {"name": "r²SCAN+rVV10, by Fröhlich's model and Feynman's solution of it, from the band masses, the Born charges and the vibrations at Γ, with the response to a field in r²SCAN", "program": "dft", "known_error": "In our tests on six simple semiconductors and halides, the electrons' coupling lay within 20% of the value that follows from measurements in five (listed by Devreese, arXiv:cond-mat/0004497) and was half of it in CuCl (whose measured phonon we took from memory), and holes, edges of d or f bands and compounds of Pb, Bi or Po weren't tested."}, "notes": ["The values leave out spin–orbit coupling.", "The remaining notes are on the crystal's structure and ground state.", "Without spin–orbit coupling, the gap in r²SCAN+rVV10 of a compound of Pb, Bi or Po can be far wider than the real one, as it is in PbTe and Bi₂Te₃.", "With spin–orbit coupling a gap in r²SCAN+rVV10 is usually too narrow, so it needn't be nearer the real one than the gap without."], "caution": "Some of these results are doubtful; see the notes after them.", "structure": {"cell": {"a": 15.31, "b": 4.046, "c": 13.225, "beta": 97.77}, "sites": [["Bi", "2a", 0, 0, 0], ["Bi", "4i", 0.2152, 0, 0.8071], ["Te", "4i", 0.1613, 0, 0.5046], ["Te", "4i", 0.4753, 0, 0.2307], ["Cl", "2d", 0, 0.5, 0.5], ["Cl", "4i", 0.1569, 0, 0.2748], ["Cl", "4i", 0.176, 0, 0.0248], ["O", "4i", 0.0569, 0, 0.8021], ["O", "4i", 0.1644, 0, 0.6435], ["O", "4i", 0.2922, 0, 0.5001], ["O", "4i", 0.3492, 0, 0.1994], ["O", "4i", 0.49, 0, 0.8996]], "relaxed_in": "r²SCAN+rVV10", "starting_structure": "a measured one from the Crystallography Open Database"}, "values": {"electron_frohlich_coupling": null, "electron_polaron_binding_meV": null, "electron_polaron_mass_m_e": null, "hole_frohlich_coupling": null, "hole_polaron_binding_meV": null, "hole_polaron_mass_m_e": null, "mean_longitudinal_polar_phonon_meV": null}, "ground_state": {"method": "r²SCAN+rVV10", "program": "dft", "energy_above_hull_meV_per_atom": 10, "magnetic_order": "none"}, "notes_on_the_results": {"notes": ["A vibration at Γ is imaginary, at 53i cm⁻¹, so the crystal would distort. That vibration's kinetic energy is 58% Cl, 25% O and 17% Te. The model can't be solved with that vibration. ε∞, which doesn't depend on the vibrations, is 5.08."]}, "run_times": {"this_property": ["r²SCAN+rVV10 finite-difference Γ-point phonons with their ground state (22 atoms, 24 k-points): 3.4 min on 16 vCPUs (Intel Xeon).", "r²SCAN DFPT permittivity and Born charges with their ground state (22 atoms, 24 k-points, further k-points of its own for the field's response): 44 s on 16 vCPUs (AMD EPYC).", "r²SCAN+rVV10 single point with band energies, 2 runs (22 atoms, 24 k-points): 50 s (bands at 197 k-points) and 62 s (bands at 189 k-points) on 16 vCPUs (Intel Xeon).", "r²SCAN+rVV10 single point with band energies (22 atoms, 24 k-points, bands at 1 k-point): 22 s on 4 vCPUs (Intel Xeon).", "Together these used 97 vCPU-minutes."]}}